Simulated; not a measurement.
{"formula": "SrCoAgP", "space_group": "P4/nmm", "property": "plasma frequency and Fermi velocity", "method": {"name": "r²SCAN", "program": "The DFT code and BoltzTraP2 26.3.1", "known_error": "In our tests on 28 metals, its plasma frequencies missed the measured ones by 13% in the median and were mostly too high, most of all in the magnets Fe and FeSn, at 1.7 and 2.6 times the measured."}, "notes": ["BoltzTraP2 interpolated the bands from 1143 irreducible k-points. The sums over the Fermi surface are at 300 K, without spin–orbit coupling. The plasma frequency is Drude's, unscreened. All electrons are taken to have one mean free path λ, which isn't calculated. Correlations that make electrons heavier are left out.", "These are the figures of the magnetic order that is given, and can change much with that order.", "The remaining notes are on the crystal's structure and ground state.", "r²SCAN puts the magnetic metals Cr, Fe and Co too low in energy beside many of their compounds, so one that has been made can seem unstable, most of all where that element is among its competing phases.", "r²SCAN can give a metal moments that are too large, or that the real one lacks, and can choose the wrong order."], "caution": "The crystal's structure or ground state is in some doubt; see the notes after the results.", "values": {"plasma_frequency_eV": 3.73, "rms_fermi_velocity_1e5_m_per_s": 5.06, "resistivity_times_mean_free_path_1e-16_ohm_m2": 20.2, "lowest_plasma_frequency_eV": 1.04, "highest_plasma_frequency_eV": 4.51, "resistivity_times_mean_free_path_along_best_axis_1e-16_ohm_m2": 14.1, "resistivity_times_mean_free_path_along_worst_axis_1e-16_ohm_m2": 145}, "structure": {"origin_choice": 2, "cell": {"a": 3.823, "c": 11.028}, "sites": [["Sr", "2c", 0.25, 0.25, 0.2442], ["Co", "2a", 0.75, 0.25, 0], ["Ag", "2b", 0.75, 0.25, 0.5], ["P", "2c", 0.25, 0.25, 0.8985]], "relaxed_in": "r²SCAN", "starting_structure": "a calculated one from the Alexandria database"}, "ground_state": {"method": "r²SCAN", "program": "dft", "energy_above_hull_meV_per_atom": 69, "magnetic_order": "antiferromagnetic", "kind_of_order_is_decided_in_this_method": false}, "notes_on_the_results": {"notes": ["The plasma frequency is 4.51 eV in the ab plane and 1.04 along c, with a root mean square of 3.73. On their own k-mesh, these sums have 0.42 states per eV and atom at the Fermi level.", "The resistivity times λ is 14.1 × 10⁻¹⁶ Ω m² in the ab plane and 145 along c, with a harmonic mean of 20.2.", "The remaining notes are on the crystal's structure and ground state.", "The magnetic order is undecided, since the lowest states are too close to rank with confidence."]}, "run_times": {"this_property": ["r²SCAN single point with band energies, 11 runs (16 atoms, 400 k-points, spin-polarised): from 31 s (bands at 44 k-points) to 1.9 min (bands at 320 k-points) on 16 vCPUs (AMD EPYC), summing to 15 min.", "BoltzTraP2, band interpolation and Boltzmann transport, 5 runs (16 atoms, 16 bands): from 13 s (84 irreducible k-points) to 28 s (1,143 irreducible k-points) on 4 vCPUs (AMD EPYC), summing to 84 s.", "Together these used 4.0 vCPU-hours."]}}